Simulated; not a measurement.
{"formula": "Hf7ZrO16", "space_group": "P-1", "property": "infrared spectrum", "method": {"name": "r²SCAN, from the harmonic vibrations at Γ and the Born charges", "program": "dft", "known_error": "In our tests of r²SCAN on 200 measured infrared and Raman lines of 41 crystals, half of the frequencies were within 1.6% and nine in ten within 7%, soft ones worst, but no intensity was compared with a measurement."}, "notes": ["By symmetry, the optical modes are 72Ag, seen in Raman spectra alone; and 69Au, seen in infrared spectra alone.", "Only a few kinds of bond are examined in naming a mode's motion, so it may also stretch others.", "The lines are at their harmonic, transverse frequencies. Stability away from Γ wasn't calculated. Intensities are areas, averaged over directions and for a mole of the formula as it's written. A relative one has the largest as 100, and is null where symmetry forbids the line. Only the main shares of the kinetic energy are given.", "The values leave out spin–orbit coupling.", "The remaining notes are on the crystal's structure and ground state.", "The gap in r²SCAN is typically 20 to 30% too narrow, by our tests."], "values": {"infrared_active_lines": 69, "strongest_line_cm-1": 312, "its_intensity_km_per_mol": 4532, "total_intensity_km_per_mol": 25529, "highest_polar_longitudinal_frequency_cm-1": 804, "lines": [{"frequency_cm-1": 91, "symmetry": "Ag", "relative_intensity": null, "raman_active": true, "kinetic_energy": "Hf 92%"}, {"frequency_cm-1": 92, "symmetry": "Au", "relative_intensity": 0, "raman_active": false, "kinetic_energy": "Hf 90%"}, {"frequency_cm-1": 104, "symmetry": "Ag", "relative_intensity": null, "raman_active": true, "kinetic_energy": "Hf 93%"}, {"frequency_cm-1": 104, "symmetry": "Au", "relative_intensity": 0, "raman_active": false, "kinetic_energy": "Hf 94%"}, {"frequency_cm-1": 105, "symmetry": "Ag", "relative_intensity": null, "raman_active": true, "kinetic_energy": "Hf 91%"}, {"frequency_cm-1": 109, "symmetry": "Ag", "relative_intensity": null, "raman_active": true, "kinetic_energy": "Hf 79%, O 16%"}, {"frequency_cm-1": 111, "symmetry": "Ag", "relative_intensity": null, "raman_active": true, "kinetic_energy": "Hf 53%, O 46%"}, {"frequency_cm-1": 111, "symmetry": "Au", "relative_intensity": 0, "raman_active": false, "kinetic_energy": "Hf 92%"}, {"frequency_cm-1": 114, "symmetry": "Ag", "relative_intensity": null, "raman_active": true, "kinetic_energy": "Hf 67%, O 29%"}, {"frequency_cm-1": 118, "symmetry": "Au", "relative_intensity": 0, "raman_active": false, "kinetic_energy": "Hf 89%"}, {"frequency_cm-1": 119, "symmetry": "Ag", "relative_intensity": null, "raman_active": true, "kinetic_energy": "Hf 88%"}, {"frequency_cm-1": 125, "symmetry": "Au", "relative_intensity": 0, "raman_active": false, "kinetic_energy": "Hf 96%"}, {"frequency_cm-1": 127, "symmetry": "Ag", "relative_intensity": null, "raman_active": true, "kinetic_energy": "Hf 90%"}, {"frequency_cm-1": 128, "symmetry": "Au", "relative_intensity": 0, "raman_active": false, "kinetic_energy": "Hf 93%"}, {"frequency_cm-1": 129, "symmetry": "Ag", "relative_intensity": null, "raman_active": true, "kinetic_energy": "Hf 90%"}, {"frequency_cm-1": 130, "symmetry": "Ag", "relative_intensity": null, "raman_active": true, "kinetic_energy": "Hf 91%"}, {"frequency_cm-1": 131, "symmetry": "Au", "relative_intensity": 0, "raman_active": false, "kinetic_energy": "Hf 87%"}, {"frequency_cm-1": 133, "symmetry": "Ag", "relative_intensity": null, "raman_active": true, "kinetic_energy": "Hf 93%"}, {"frequency_cm-1": 134, "symmetry": "Au", "relative_intensity": 0, "raman_active": false, "kinetic_energy": "Hf 90%"}, {"frequency_cm-1": 141, "symmetry": "Ag", "relative_intensity": null, "raman_active": true, "kinetic_energy": "Hf 74%, Zr 16%"}, {"frequency_cm-1": 144, "symmetry": "Au", "relative_intensity": 0, "raman_active": false, "kinetic_energy": "Hf 78%, O 15%"}, {"frequency_cm-1": 148, "symmetry": "Ag", "relative_intensity": null, "raman_active": true, "kinetic_energy": "Hf 70%, O 16%"}, {"frequency_cm-1": 151, "symmetry": "Ag", "relative_intensity": null, "raman_active": true, "kinetic_energy": "Hf 70%, O 16%"}, {"frequency_cm-1": 166, "symmetry": "Ag", "relative_intensity": null, "raman_active": true, "kinetic_energy": "Hf 96%"}, {"frequency_cm-1": 171, "symmetry": "Ag", "relative_intensity": null, "raman_active": true, "kinetic_energy": "Hf 86%"}, {"frequency_cm-1": 172, "symmetry": "Au", "relative_intensity": 0, "raman_active": false, "kinetic_energy": "Hf 94%"}, {"frequency_cm-1": 175, "symmetry": "Ag", "relative_intensity": null, "raman_active": true, "kinetic_energy": "Hf 77%, O 20%"}, {"frequency_cm-1": 176, "symmetry": "Au", "relative_intensity": 0, "raman_active": false, "kinetic_energy": "Hf 92%"}, {"frequency_cm-1": 178, "symmetry": "Au", "relative_intensity": 0, "raman_active": false, "kinetic_energy": "Hf 80%, O 18%"}, {"frequency_cm-1": 181, "symmetry": "Au", "relative_intensity": 0, "raman_active": false, "kinetic_energy": "Hf 90%"}, {"frequency_cm-1": 190, "symmetry": "Au", "relative_intensity": 0, "raman_active": false, "kinetic_energy": "Hf 82%"}, {"frequency_cm-1": 193, "symmetry": "Ag", "relative_intensity": null, "raman_active": true, "kinetic_energy": "Hf 79%, O 19%"}, {"frequency_cm-1": 193, "symmetry": "Ag", "relative_intensity": null, "raman_active": true, "kinetic_energy": "Hf 69%, O 29%"}, {"frequency_cm-1": 196, "symmetry": "Au", "relative_intensity": 0, "raman_active": false, "kinetic_energy": "Hf 81%"}, {"frequency_cm-1": 201, "symmetry": "Ag", "relative_intensity": null, "raman_active": true, "kinetic_energy": "Hf 59%, O 35%"}, {"frequency_cm-1": 204, "symmetry": "Au", "relative_intensity": 0, "raman_active": false, "kinetic_energy": "Hf 79%, O 20%"}, {"frequency_cm-1": 205, "symmetry": "Au", "relative_intensity": 0, "raman_active": false, "kinetic_energy": "Hf 75%, O 25%"}, {"frequency_cm-1": 212, "symmetry": "Ag", "relative_intensity": null, "raman_active": true, "kinetic_energy": "Hf 66%, O 24%"}, {"frequency_cm-1": 216, "symmetry": "Au", "relative_intensity": 4, "raman_active": false, "kinetic_energy": "Hf 41%, O 40%, Zr 18%"}, {"frequency_cm-1": 219, "symmetry": "Ag", "relative_intensity": null, "raman_active": true, "kinetic_energy": "O 39%, Hf 38%, Zr 23%"}, {"frequency_cm-1": 219, "symmetry": "Au", "relative_intensity": 0, "raman_active": false, "kinetic_energy": "Hf 48%, O 42%"}, {"frequency_cm-1": 221, "symmetry": "Au", "relative_intensity": 0, "raman_active": false, "kinetic_energy": "Hf 62%, O 22%, Zr 16%"}, {"frequency_cm-1": 222, "symmetry": "Ag", "relative_intensity": null, "raman_active": true, "kinetic_energy": "Hf 73%"}, {"frequency_cm-1": 227, "symmetry": "Au", "relative_intensity": 28, "raman_active": false, "kinetic_energy": "O 90%"}, {"frequency_cm-1": 236, "symmetry": "Ag", "relative_intensity": null, "raman_active": true, "kinetic_energy": "O 45%, Hf 39%, Zr 16%"}, {"frequency_cm-1": 249, "symmetry": "Ag", "relative_intensity": null, "raman_active": true, "kinetic_energy": "Hf 54%, O 36%"}, {"frequency_cm-1": 251, "symmetry": "Au", "relative_intensity": 1, "raman_active": false, "kinetic_energy": "O 88%"}, {"frequency_cm-1": 253, "symmetry": "Au", "relative_intensity": 14, "raman_active": false, "kinetic_energy": "O 93%"}, {"frequency_cm-1": 255, "symmetry": "Au", "relative_intensity": 15, "raman_active": false, "kinetic_energy": "O 87%"}, {"frequency_cm-1": 258, "symmetry": "Au", "relative_intensity": 3, "raman_active": false, "kinetic_energy": "Zr 40%, O 31%, Hf 29%"}, {"frequency_cm-1": 260, "symmetry": "Ag", "relative_intensity": null, "raman_active": true, "kinetic_energy": "Hf 49%, O 33%, Zr 17%"}, {"frequency_cm-1": 261, "symmetry": "Au", "relative_intensity": 1, "raman_active": false, "kinetic_energy": "Zr 39%, O 33%, Hf 28%"}, {"frequency_cm-1": 268, "symmetry": "Au", "relative_intensity": 4, "raman_active": false, "kinetic_energy": "O 36%, Zr 34%, Hf 30%"}, {"frequency_cm-1": 275, "symmetry": "Ag", "relative_intensity": null, "raman_active": true, "kinetic_energy": "Hf 44%, Zr 36%, O 21%"}, {"frequency_cm-1": 281, "symmetry": "Ag", "relative_intensity": null, "raman_active": true, "kinetic_energy": "O 69%, Hf 19%"}, {"frequency_cm-1": 282, "symmetry": "Ag", "relative_intensity": null, "raman_active": true, "kinetic_energy": "O 66%, Hf 19%, Zr 16%"}, {"frequency_cm-1": 294, "symmetry": "Ag", "relative_intensity": null, "raman_active": true, "kinetic_energy": "O 86%"}, {"frequency_cm-1": 296, "symmetry": "Au", "relative_intensity": 0, "raman_active": false, "kinetic_energy": "O 87%"}, {"frequency_cm-1": 312, "symmetry": "Au", "relative_intensity": 100, "raman_active": false, "kinetic_energy": "O 89%", "motion": "stretches Hf–O"}, {"frequency_cm-1": 316, "symmetry": "Au", "relative_intensity": 21, "raman_active": false, "kinetic_energy": "O 87%", "motion": "stretches Hf–O"}, {"frequency_cm-1": 318, "symmetry": "Ag", "relative_intensity": null, "raman_active": true, "kinetic_energy": "O 90%", "motion": "stretches Hf–O"}, {"frequency_cm-1": 320, "symmetry": "Ag", "relative_intensity": null, "raman_active": true, "kinetic_energy": "O 87%", "motion": "stretches Hf–O"}, {"frequency_cm-1": 329, "symmetry": "Au", "relative_intensity": 26, "raman_active": false, "kinetic_energy": "O 90%"}, {"frequency_cm-1": 330, "symmetry": "Au", "relative_intensity": 31, "raman_active": false, "kinetic_energy": "O 89%"}, {"frequency_cm-1": 330, "symmetry": "Ag", "relative_intensity": null, "raman_active": true, "kinetic_energy": "O 93%"}, {"frequency_cm-1": 332, "symmetry": "Au", "relative_intensity": 2, "raman_active": false, "kinetic_energy": "O 93%", "motion": "stretches Hf–O"}, {"frequency_cm-1": 335, "symmetry": "Ag", "relative_intensity": null, "raman_active": true, "kinetic_energy": "O 98%"}, {"frequency_cm-1": 337, "symmetry": "Ag", "relative_intensity": null, "raman_active": true, "kinetic_energy": "O 88%"}, {"frequency_cm-1": 341, "symmetry": "Au", "relative_intensity": 66, "raman_active": false, "kinetic_energy": "O 92%", "motion": "stretches Hf–O"}, {"frequency_cm-1": 360, "symmetry": "Ag", "relative_intensity": null, "raman_active": true, "kinetic_energy": "O 93%"}, {"frequency_cm-1": 362, "symmetry": "Ag", "relative_intensity": null, "raman_active": true, "kinetic_energy": "O 93%"}, {"frequency_cm-1": 363, "symmetry": "Au", "relative_intensity": 0, "raman_active": false, "kinetic_energy": "O 97%", "motion": "stretches Hf–O"}, {"frequency_cm-1": 363, "symmetry": "Ag", "relative_intensity": null, "raman_active": true, "kinetic_energy": "O 94%", "motion": "stretches Hf–O"}, {"frequency_cm-1": 376, "symmetry": "Ag", "relative_intensity": null, "raman_active": true, "kinetic_energy": "O 98%", "motion": "stretches Hf–O"}, {"frequency_cm-1": 379, "symmetry": "Au", "relative_intensity": 1, "raman_active": false, "kinetic_energy": "O 97%", "motion": "stretches Hf–O"}, {"frequency_cm-1": 382, "symmetry": "Au", "relative_intensity": 9, "raman_active": false, "kinetic_energy": "O 95%", "motion": "stretches Hf–O"}, {"frequency_cm-1": 387, "symmetry": "Ag", "relative_intensity": null, "raman_active": true, "kinetic_energy": "O 97%", "motion": "stretches Hf–O"}, {"frequency_cm-1": 387, "symmetry": "Au", "relative_intensity": 58, "raman_active": false, "kinetic_energy": "O 84%", "motion": "stretches Hf–O"}, {"frequency_cm-1": 389, "symmetry": "Au", "relative_intensity": 4, "raman_active": false, "kinetic_energy": "O 97%", "motion": "stretches Hf–O"}, {"frequency_cm-1": 393, "symmetry": "Ag", "relative_intensity": null, "raman_active": true, "kinetic_energy": "O 100%", "motion": "stretches Hf–O"}, {"frequency_cm-1": 402, "symmetry": "Au", "relative_intensity": 8, "raman_active": false, "kinetic_energy": "O 97%", "motion": "stretches Hf–O"}, {"frequency_cm-1": 406, "symmetry": "Au", "relative_intensity": 48, "raman_active": false, "kinetic_energy": "O 96%", "motion": "stretches Hf–O"}, {"frequency_cm-1": 407, "symmetry": "Ag", "relative_intensity": null, "raman_active": true, "kinetic_energy": "O 95%", "motion": "stretches Hf–O"}, {"frequency_cm-1": 413, "symmetry": "Ag", "relative_intensity": null, "raman_active": true, "kinetic_energy": "O 97%", "motion": "stretches Hf–O"}, {"frequency_cm-1": 413, "symmetry": "Au", "relative_intensity": 3, "raman_active": false, "kinetic_energy": "O 96%", "motion": "stretches Hf–O"}, {"frequency_cm-1": 446, "symmetry": "Ag", "relative_intensity": null, "raman_active": true, "kinetic_energy": "O 97%", "motion": "stretches Hf–O"}, {"frequency_cm-1": 448, "symmetry": "Au", "relative_intensity": 0, "raman_active": false, "kinetic_energy": "O 94%", "motion": "stretches Hf–O"}, {"frequency_cm-1": 449, "symmetry": "Ag", "relative_intensity": null, "raman_active": true, "kinetic_energy": "O 97%", "motion": "stretches Hf–O"}, {"frequency_cm-1": 450, "symmetry": "Ag", "relative_intensity": null, "raman_active": true, "kinetic_energy": "O 94%", "motion": "stretches Hf–O"}, {"frequency_cm-1": 452, "symmetry": "Au", "relative_intensity": 0, "raman_active": false, "kinetic_energy": "O 99%", "motion": "stretches Hf–O"}, {"frequency_cm-1": 455, "symmetry": "Au", "relative_intensity": 0, "raman_active": false, "kinetic_energy": "O 99%", "motion": "stretches Hf–O"}, {"frequency_cm-1": 462, "symmetry": "Ag", "relative_intensity": null, "raman_active": true, "kinetic_energy": "O 98%", "motion": "stretches Hf–O"}, {"frequency_cm-1": 463, "symmetry": "Au", "relative_intensity": 0, "raman_active": false, "kinetic_energy": "O 98%", "motion": "stretches Hf–O"}, {"frequency_cm-1": 473, "symmetry": "Au", "relative_intensity": 0, "raman_active": false, "kinetic_energy": "O 98%", "motion": "stretches Hf–O"}, {"frequency_cm-1": 473, "symmetry": "Ag", "relative_intensity": null, "raman_active": true, "kinetic_energy": "O 99%", "motion": "stretches Hf–O"}, {"frequency_cm-1": 488, "symmetry": "Au", "relative_intensity": 0, "raman_active": false, "kinetic_energy": "O 98%", "motion": "stretches Hf–O"}, {"frequency_cm-1": 488, "symmetry": "Ag", "relative_intensity": null, "raman_active": true, "kinetic_energy": "O 98%", "motion": "stretches Hf–O"}, {"frequency_cm-1": 489, "symmetry": "Au", "relative_intensity": 0, "raman_active": false, "kinetic_energy": "O 98%", "motion": "stretches Hf–O"}, {"frequency_cm-1": 489, "symmetry": "Ag", "relative_intensity": null, "raman_active": true, "kinetic_energy": "O 98%", "motion": "stretches Hf–O"}, {"frequency_cm-1": 491, "symmetry": "Ag", "relative_intensity": null, "raman_active": true, "kinetic_energy": "O 98%", "motion": "stretches Hf–O"}, {"frequency_cm-1": 492, "symmetry": "Au", "relative_intensity": 0, "raman_active": false, "kinetic_energy": "O 98%", "motion": "stretches Hf–O"}, {"frequency_cm-1": 494, "symmetry": "Ag", "relative_intensity": null, "raman_active": true, "kinetic_energy": "O 98%", "motion": "stretches Hf–O"}, {"frequency_cm-1": 498, "symmetry": "Au", "relative_intensity": 24, "raman_active": false, "kinetic_energy": "O 99%", "motion": "stretches Hf–O"}, {"frequency_cm-1": 506, "symmetry": "Au", "relative_intensity": 38, "raman_active": false, "kinetic_energy": "O 98%", "motion": "stretches Hf–O"}, {"frequency_cm-1": 511, "symmetry": "Ag", "relative_intensity": null, "raman_active": true, "kinetic_energy": "O 100%", "motion": "stretches Hf–O"}, {"frequency_cm-1": 519, "symmetry": "Au", "relative_intensity": 0, "raman_active": false, "kinetic_energy": "O 98%", "motion": "stretches Hf–O"}, {"frequency_cm-1": 521, "symmetry": "Ag", "relative_intensity": null, "raman_active": true, "kinetic_energy": "O 97%", "motion": "stretches Hf–O"}, {"frequency_cm-1": 523, "symmetry": "Au", "relative_intensity": 0, "raman_active": false, "kinetic_energy": "O 98%", "motion": "stretches Hf–O"}, {"frequency_cm-1": 526, "symmetry": "Ag", "relative_intensity": null, "raman_active": true, "kinetic_energy": "O 98%", "motion": "stretches Hf–O"}, {"frequency_cm-1": 546, "symmetry": "Ag", "relative_intensity": null, "raman_active": true, "kinetic_energy": "O 99%", "motion": "stretches Hf–O"}, {"frequency_cm-1": 547, "symmetry": "Ag", "relative_intensity": null, "raman_active": true, "kinetic_energy": "O 99%", "motion": "stretches Hf–O"}, {"frequency_cm-1": 547, "symmetry": "Au", "relative_intensity": 0, "raman_active": false, "kinetic_energy": "O 98%", "motion": "stretches Hf–O"}, {"frequency_cm-1": 557, "symmetry": "Au", "relative_intensity": 0, "raman_active": false, "kinetic_energy": "O 99%", "motion": "stretches Hf–O"}, {"frequency_cm-1": 557, "symmetry": "Ag", "relative_intensity": null, "raman_active": true, "kinetic_energy": "O 99%", "motion": "stretches Hf–O"}, {"frequency_cm-1": 564, "symmetry": "Au", "relative_intensity": 0, "raman_active": false, "kinetic_energy": "O 99%", "motion": "stretches Hf–O"}, {"frequency_cm-1": 565, "symmetry": "Au", "relative_intensity": 0, "raman_active": false, "kinetic_energy": "O 99%", "motion": "stretches Hf–O"}, {"frequency_cm-1": 565, "symmetry": "Ag", "relative_intensity": null, "raman_active": true, "kinetic_energy": "O 100%", "motion": "stretches Hf–O"}, {"frequency_cm-1": 565, "symmetry": "Ag", "relative_intensity": null, "raman_active": true, "kinetic_energy": "O 100%", "motion": "stretches Hf–O"}, {"frequency_cm-1": 566, "symmetry": "Au", "relative_intensity": 0, "raman_active": false, "kinetic_energy": "O 99%", "motion": "stretches Hf–O"}, {"frequency_cm-1": 570, "symmetry": "Ag", "relative_intensity": null, "raman_active": true, "kinetic_energy": "O 99%", "motion": "stretches Hf–O"}, {"frequency_cm-1": 572, "symmetry": "Ag", "relative_intensity": null, "raman_active": true, "kinetic_energy": "O 99%", "motion": "stretches Hf–O"}, {"frequency_cm-1": 594, "symmetry": "Au", "relative_intensity": 21, "raman_active": false, "kinetic_energy": "O 99%", "motion": "stretches Hf–O"}, {"frequency_cm-1": 607, "symmetry": "Au", "relative_intensity": 0, "raman_active": false, "kinetic_energy": "O 99%", "motion": "stretches Hf–O"}, {"frequency_cm-1": 608, "symmetry": "Ag", "relative_intensity": null, "raman_active": true, "kinetic_energy": "O 98%", "motion": "stretches Hf–O"}, {"frequency_cm-1": 627, "symmetry": "Ag", "relative_intensity": null, "raman_active": true, "kinetic_energy": "O 100%", "motion": "stretches Hf–O"}, {"frequency_cm-1": 652, "symmetry": "Au", "relative_intensity": 0, "raman_active": false, "kinetic_energy": "O 99%", "motion": "stretches Hf–O"}, {"frequency_cm-1": 652, "symmetry": "Ag", "relative_intensity": null, "raman_active": true, "kinetic_energy": "O 99%", "motion": "stretches Hf–O"}, {"frequency_cm-1": 653, "symmetry": "Au", "relative_intensity": 0, "raman_active": false, "kinetic_energy": "O 100%", "motion": "stretches Hf–O"}, {"frequency_cm-1": 658, "symmetry": "Ag", "relative_intensity": null, "raman_active": true, "kinetic_energy": "O 99%", "motion": "stretches Hf–O"}, {"frequency_cm-1": 699, "symmetry": "Ag", "relative_intensity": null, "raman_active": true, "kinetic_energy": "O 97%", "motion": "stretches Hf–O"}, {"frequency_cm-1": 700, "symmetry": "Ag", "relative_intensity": null, "raman_active": true, "kinetic_energy": "O 97%", "motion": "stretches Hf–O"}, {"frequency_cm-1": 724, "symmetry": "Ag", "relative_intensity": null, "raman_active": true, "kinetic_energy": "O 99%", "motion": "stretches Hf–O"}, {"frequency_cm-1": 725, "symmetry": "Au", "relative_intensity": 0, "raman_active": false, "kinetic_energy": "O 99%", "motion": "stretches Hf–O"}, {"frequency_cm-1": 728, "symmetry": "Au", "relative_intensity": 26, "raman_active": false, "kinetic_energy": "O 99%", "motion": "stretches Hf–O"}, {"frequency_cm-1": 736, "symmetry": "Ag", "relative_intensity": null, "raman_active": true, "kinetic_energy": "O 98%", "motion": "stretches Hf–O"}, {"frequency_cm-1": 738, "symmetry": "Au", "relative_intensity": 0, "raman_active": false, "kinetic_energy": "O 98%", "motion": "stretches Hf–O"}, {"frequency_cm-1": 753, "symmetry": "Au", "relative_intensity": 0, "raman_active": false, "kinetic_energy": "O 98%", "motion": "stretches Hf–O"}, {"frequency_cm-1": 755, "symmetry": "Au", "relative_intensity": 0, "raman_active": false, "kinetic_energy": "O 98%", "motion": "stretches Hf–O"}, {"frequency_cm-1": 768, "symmetry": "Ag", "relative_intensity": null, "raman_active": true, "kinetic_energy": "O 99%", "motion": "stretches Hf–O"}, {"frequency_cm-1": 782, "symmetry": "Au", "relative_intensity": 0, "raman_active": false, "kinetic_energy": "O 97%", "motion": "stretches Hf–O"}, {"frequency_cm-1": 783, "symmetry": "Ag", "relative_intensity": null, "raman_active": true, "kinetic_energy": "O 97%", "motion": "stretches Hf–O"}]}, "structure": {"cell": {"a": 8.501, "b": 8.502, "c": 9.49, "alpha": 110.88, "beta": 108.04, "gamma": 104.81}, "sites": [["Hf", "2i", 0.1248, 0.1172, 0.284], ["Hf", "2i", 0.1249, 0.6171, 0.784], ["Hf", "2i", 0.1667, 0.4087, 0.0337], ["Hf", "2i", 0.166, 0.9085, 0.5341], ["Hf", "2i", 0.3331, 0.091, 0.9659], ["Hf", "2i", 0.3327, 0.59, 0.4655], ["Hf", "2i", 0.375, 0.3833, 0.7161], ["Zr", "2i", 0.3758, 0.8832, 0.2169], ["O", "2i", 0.0886, 0.1317, 0.887], ["O", "2i", 0.0887, 0.6315, 0.387], ["O", "2i", 0.1094, 0.6458, 0.0139], ["O", "2i", 0.1103, 0.1475, 0.5154], ["O", "2i", 0.1317, 0.345, 0.2349], ["O", "2i", 0.1318, 0.8452, 0.7348], ["O", "2i", 0.2442, 0.9525, 0.3635], ["O", "2i", 0.2447, 0.4518, 0.8629], ["O", "2i", 0.2551, 0.0494, 0.1371], ["O", "2i", 0.2552, 0.5479, 0.637], ["O", "2i", 0.3667, 0.1546, 0.7648], ["O", "2i", 0.3678, 0.6529, 0.2649], ["O", "2i", 0.3896, 0.3528, 0.4847], ["O", "2i", 0.3895, 0.8528, 0.9837], ["O", "2i", 0.4098, 0.8668, 0.612], ["O", "2i", 0.4113, 0.368, 0.1122]], "relaxed_in": "r²SCAN", "starting_structure": "an ordered model of a disordered alloy, made by putting other elements into a structure from the Materials Project or the Crystallography Open Database and relaxing it with the learned potential PET-OMat"}, "ground_state": {"method": "r²SCAN", "program": "dft", "energy_above_hull_meV_per_atom": 0, "magnetic_order": "none"}, "notes_on_the_results": {"notes": ["The Born charges, as means over directions and each element's atoms, are 5.15 for Hf, 5.21 for Zr and −2.58 for O. A line's dipole needn't follow from the mean Born charges, since their principal values run from −4.06 to −1.19 for O."]}, "run_times": {"this_property": ["r²SCAN DFPT Γ-point phonons, permittivity and Born charges with their ground state (48 atoms, 3×3×3 k-mesh, further k-points of its own for the field's response): 13 s on one H100 GPU."]}}